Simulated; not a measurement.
{"formula": "MgIn2", "space_group": "Immm", "property": "plasma frequency and Fermi velocity", "method": {"name": "r²SCAN", "program": "The DFT code and BoltzTraP2 26.3.1", "known_error": "In our tests on 28 metals, its plasma frequencies missed the measured ones by 13% in the median and were mostly too high, most of all in the magnets Fe and FeSn, at 1.7 and 2.6 times the measured."}, "notes": ["BoltzTraP2 interpolated the bands from 1178 irreducible k-points. The sums over the Fermi surface are at 300 K, without spin–orbit coupling. The plasma frequency is Drude's, unscreened. All electrons are taken to have one mean free path λ, which isn't calculated. Correlations that make electrons heavier are left out."], "caution": "The crystal's structure or ground state is in some doubt; see the notes after the results.", "structure": {"cell": {"a": 3.334, "b": 4.402, "c": 9.802}, "sites": [["Mg", "2a", 0, 0, 0], ["In", "4i", 0, 0, 0.3362]], "relaxed_in": "r²SCAN", "starting_structure": "a calculated one from the Alexandria database"}, "values": {"plasma_frequency_eV": 9.02, "rms_fermi_velocity_1e5_m_per_s": 14.2, "resistivity_times_mean_free_path_1e-16_ohm_m2": 8.89, "lowest_plasma_frequency_eV": 8.44, "highest_plasma_frequency_eV": 9.32, "resistivity_times_mean_free_path_along_best_axis_1e-16_ohm_m2": 8.54, "resistivity_times_mean_free_path_along_worst_axis_1e-16_ohm_m2": 9.57}, "ground_state": {"method": "r²SCAN", "program": "dft", "energy_above_hull_meV_per_atom": 29, "magnetic_order": "none"}, "notes_on_the_results": {"notes": ["The plasma frequency is 9.32 eV along c, 9.26 along a and 8.44 along b, with a root mean square of 9.02. On their own k-mesh, these sums have 0.37 states per eV and atom at the Fermi level.", "The resistivity times λ is 8.54 × 10⁻¹⁶ Ω m² along c, 8.63 along a and 9.57 along b, with a harmonic mean of 8.89.", "The remaining notes are on the crystal's structure and ground state.", "Another structure of this formula, one built by analogy with a form of MgAl₂, in space group I4_1/amd, lies 10 meV per atom below the crystal."]}, "run_times": {"this_property": ["r²SCAN single point with band energies, 4 runs (3 atoms, 576 k-points): from 10 s (bands at 192 k-points) to 15 s (bands at 454 k-points) on 4 vCPUs (AMD EPYC), summing to 49 s.", "r²SCAN single point with band energies (3 atoms, 576 k-points, bands at 1,178 k-points): 6 s on 16 vCPUs (AMD EPYC).", "BoltzTraP2, band interpolation and Boltzmann transport, 3 runs (3 atoms, 4 bands): from 8 s (192 irreducible k-points) to 14 s (1,178 irreducible k-points) on 4 vCPUs (AMD EPYC), summing to 36 s.", "Together these used 7.3 vCPU-minutes."]}}